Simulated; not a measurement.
{"formula": "LaInGe2", "space_group": "P4/mmm", "property": "electric field gradients and quadrupole couplings", "method": {"name": "r²SCAN", "program": "dft", "known_error": "In our tests on 74 crystals, 83 quadrupole couplings of various elements lay typically 10% from the measured ones, and within 25% four times in five, though small ones can be far off."}, "notes": ["The gradients are for atoms at rest. Vzz is the tensor's principal value of largest size. A coupling is the size of eQVzz/h, for the isotope's tabulated quadrupole moment Q (Stone, IAEA, INDC(NDS)-0833, 2021).", "Spin–orbit coupling is left out, which can move the gradients at and beside In. In our tests it moved some heavy elements' by next to nothing, and Bi's in Bi₂Se₃ by over half."], "caution": "Some of these results are doubtful; see the notes after them.", "structure": {"cell": {"a": 4.693, "c": 4.273}, "sites": [["La", "1a", 0, 0, 0], ["In", "1c", 0.5, 0.5, 0], ["Ge", "2e", 0, 0.5, 0.5]], "relaxed_in": "r²SCAN", "starting_structure": "a calculated one from the Alexandria database"}, "values": {"sites": {"La": {"Vzz_1e21_V_per_m2": -4.11, "asymmetry": 0.0, "isotope": "139La", "quadrupole_coupling_size_MHz": 20.5, "highest_NQR_line_MHz": 4.39}, "In": {"Vzz_1e21_V_per_m2": 7.69, "asymmetry": 0.0, "Vzz_axis": "along c", "isotope": "115In", "quadrupole_coupling_size_MHz": 144, "highest_NQR_line_MHz": 23.9}, "Ge": {"Vzz_1e21_V_per_m2": 13.5, "asymmetry": 0.34, "isotope": "73Ge", "quadrupole_coupling_size_MHz": 63.8, "highest_NQR_line_MHz": 10.5}}}, "ground_state": {"method": "r²SCAN", "program": "dft", "energy_above_hull_meV_per_atom": 107, "magnetic_order": "none"}, "notes_on_the_results": {"notes": ["By Löwdin's projections, In's p orbital along the axis of Vzz holds 0.52 electrons, and the two across it 0.63 each on average. These counts move charge from anions to cations, so they compare only between sites with like neighbours, and to about 0.03 electron. In our tests an imbalance of under 0.2 electron followed the gradient poorly.", "At La and Ge, a coarser mesh of k-points may change the gradient by up to a quarter, or by 0.04 × 10²¹ V/m² where it is small."]}, "run_times": {"this_property": ["r²SCAN single point with electric field gradients (4 atoms, 10,404 k-points): 17 s on 16 vCPUs (AMD EPYC).", "r²SCAN single point with electric field gradients (4 atoms, 4,312 k-points): 25 s on 4 vCPUs (AMD EPYC).", "r²SCAN single point (4 atoms, 2,156 k-points): 19 s on 4 vCPUs (AMD EPYC).", "Together these used 7.5 vCPU-minutes."]}}